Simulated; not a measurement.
{"formula": "EuAu2Si2", "space_group": "I4/mmm", "property": "Mössbauer parameters", "of": {"nucleus": "197Au"}, "method": {"name": "r²SCAN", "program": "dft", "known_error": "Those of linear gold(I) were 11 to 38% too small, and those of square-planar gold(III) up to 1.9 mm/s off, most of all where the measured one is near zero. These runs use the DFT code's usual PAW data, as the ground state did."}, "notes": ["The hyperfine field rests on the calculated magnetic order, leaves out its orbital and dipolar parts, which can be as large, and isn't given as a value. It has hardly been tested at this nucleus, and may be several times off.", "Spin–orbit coupling is left out, which can move the gradients at and beside Eu and Au. In our tests it moved some heavy elements' by next to nothing, and Bi's in Bi₂Se₃ by over half.", "The gradients are those of the magnetic state, whose order, uneven filling of the orbitals or slight distortion can give a site a gradient or an asymmetry that the structure's symmetry forbids.", "The remaining notes are on the crystal's structure and ground state.", "r²SCAN puts Eu's filled 4f levels too high, which narrows the gap of a compound of divalent Eu or closes it, and its volume can be 5% too small.", "r²SCAN can choose the wrong magnetic order in a metal."], "structure": {"cell": {"a": 4.353, "c": 10.139}, "sites": [["Eu", "2a", 0, 0, 0], ["Au", "4d", 0, 0.5, 0.25], ["Si", "4e", 0, 0, 0.385]], "relaxed_in": "r²SCAN", "starting_structure": "a measured one from the Crystallography Open Database"}, "values": {"sites": {"Au": {"isomer_shift_mm_per_s": null, "quadrupole_splitting_mm_per_s": -0.92, "Vzz_1e21_V_per_m2": -8.68, "asymmetry": 0.01, "Vzz_axis": "along c", "contact_hyperfine_field_T": null}}}, "ground_state": {"method": "r²SCAN", "program": "dft", "energy_above_hull_meV_per_atom": 0, "magnetic_order": "antiferromagnetic"}, "notes_on_the_results": {"notes": ["The parameters are for atoms at rest. Velocities are for the γ ray of 77.3 keV. The splitting has the sign of eQVzz, for the ground level's tabulated quadrupole moment Q of +547 mb (Stone, IAEA, INDC(NDS)-0833, 2021).", "At Au the isomer shift comes out as +2.42 mm/s.", "At Au the calculation gives a contact hyperfine field of size 4.1 T.", "By Löwdin's projections in the DFT code, Au's d orbitals hold 9.58 electrons, and dxy + dx²−y² − (dxz + dyz)/2 − dz² is +0.03, with z along the axis of Vzz. These counts move charge from anions to cations, so they compare only between sites with like neighbours, and to about 0.03 electron. A positive imbalance makes Vzz more positive, but uneven p orbitals, which aren't counted, often outweigh it.", "The isomer shift is against a source in Pt, from the density at the nucleus by a straight line that is fitted to the measured shifts of 12 sites. It misses those by nearly a fifth of their range, so the shift isn't given as a value.", "The remaining notes are on the crystal's structure and ground state.", "Spin–orbit coupling takes the ground state's density of states at the Fermi level from 0.47 to 0.58 per eV per atom."]}, "run_times": {"this_property": ["r²SCAN single point with electric field gradients (10 atoms, 2,304 k-points, spin-polarised): 3.1 min on 16 vCPUs (Intel Xeon).", "r²SCAN single point with electric field gradients on a coarser k-mesh as a check (10 atoms, 1,080 k-points, spin-polarised): 1.7 min on 16 vCPUs (Intel Xeon).", "r²SCAN single point (10 atoms, 512 k-points, spin-polarised): 1.9 min on 16 vCPUs (Intel Xeon).", "Together these used 1.8 vCPU-hours."]}}